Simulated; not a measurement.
{"formula": "Tl3ZrBr6", "space_group": "P2_1/c", "property": "relaxed structure and formation energy", "method": {"name": "r²SCAN+rVV10", "program": "our DFT code"}, "notes": ["The values with spin–orbit coupling rest on a further run, with no atom moved and the spins started along c. All the others leave it out. In our tests on six compounds, our DFT code and VASP differed by 0.01 eV per atom on average in the coupling's effect on the formation energy.", "The hull is built from a list of measured and predicted phases of these elements, in the same method. Most of those were relaxed by a learned potential and then loosely by DFT, which in a few left the potential's cell as it was.", "In our tests the cohesive energies of 22 transition metals missed by 0.4 eV per atom on average, and a compound carries its elements' errors in proportion.", "Without spin–orbit coupling, which lowers free atoms of Tl, Pb, Bi and Po, the cohesive energy is too high.", "A label such as Tl1 counts that element's sites, in the structure's order.", "Our list of phases has no other structure of this formula, so none was compared.", "Without a U, the gap in r²SCAN+rVV10 of a compound with moments on an open d shell can be several times too narrow.", "With spin–orbit coupling a gap in r²SCAN+rVV10 is usually too narrow, so it needn't be nearer the real one than the gap without.", "r²SCAN+rVV10 can choose the wrong magnetic order, or give one to a crystal that really has none."], "caution": "Some of these results are doubtful; see the notes after them.", "structure": {"cell": {"a": 7.252, "b": 8.508, "c": 12.48, "beta": 120.29}, "sites": [["Tl", "2a", 0, 0, 0], ["Tl", "4e", 0.1895, 0.1016, 0.745], ["Zr", "2d", 0.5, 0, 0.5], ["Br", "4e", 0.1377, 0.1535, 0.4546], ["Br", "4e", 0.3001, 0.7202, 0.4335], ["Br", "4e", 0.4187, 0.0561, 0.267]], "relaxed_in": "r²SCAN+rVV10", "before_relaxation": {"source": "a calculated one from the Alexandria database", "space_group": "P2_1/c", "cell": {"a": 7.722, "b": 8.41, "c": 13.537, "beta": 123.59}, "sites": [["Tl", "2a", 0, 0, 0], ["Tl", "4e", 0.2119, 0.0881, 0.7481], ["Zr", "2d", 0.5, 0, 0.5], ["Br", "4e", 0.1521, 0.165, 0.4419], ["Br", "4e", 0.2813, 0.7234, 0.4334], ["Br", "4e", 0.4078, 0.0424, 0.2767]]}}, "values": {"formation_energy_eV_per_atom": -1.167, "energy_above_hull_meV_per_atom": 59, "cohesive_energy_eV_per_atom": 3.36, "band_gap_eV": 0.45, "gap_is_direct": false, "least_direct_gap_eV": 0.55, "density_g_per_cm3": 5.91, "volume_Å3_per_atom": 33.24, "magnetic_order": "ferromagnetic", "kind_of_order_is_decided_in_this_method": false, "net_moment_μB_per_formula_unit": 1.0, "formation_energy_with_spin_orbit_eV_per_atom": -1.115, "band_gap_with_spin_orbit_eV": 0.35, "dimensions_of_bonding": 3, "is_polar": false, "nearest_neighbours_Å": {"Zr–Br": 2.69, "Tl–Br": 3.21}, "neighbours": {"Tl1": "6 Br (2 at 3.22, 2 at 3.25 and 2 at 3.28 Å) [TlBr₆ octahedron, angles 80 to 100°]", "Tl2": "7 Br at 3.21 to 3.51 Å [1 more Br at 3.98 Å]", "Zr": "6 Br (2 at 2.69, 2 at 2.70 and 2 at 2.73 Å) [ZrBr₆ octahedron]", "Br1": "1 Zr at 2.73 Å and 4 Tl (2 at 3.25, 1 at 3.48 and 1 at 3.51 Å)", "Br2": "1 Zr at 2.69 Å and 3 Tl (1 at 3.28, 1 at 3.43 and 1 at 3.45 Å)", "Br3": "1 Zr at 2.70 Å and 3 Tl (1 at 3.21, 1 at 3.22 and 1 at 3.29 Å)"}, "lowest_mixture_of_other_formulas": [{"formula": "Tl2ZrBr6", "space_group": "P2_1/c", "share_of_atoms": 0.9, "formation_energy_eV_per_atom": -1.362, "structure_is_from": "Alexandria"}, {"formula": "Tl", "share_of_atoms": 0.1}], "energy_above_that_mixture_meV_per_atom": 59}, "notes_on_the_results": {"notes": ["DFT reaches this structure both by itself and after a learned potential has taken the relaxation's first steps. No distortion of lower symmetry was looked for, except any that an order of spins or orbitals brings, so the crystal may be unstable against one.", "Another state ties with parallel spins, which are shown by convention.", "Through its 6 Br, Tl1 shares faces with 2 Tl, edges with 2 Tl, and corners with 4 Tl (Tl–Br–Tl 107 to 125°) and 6 Zr. Through its 7 Br, Tl2 shares a face with 1 Tl, edges with 4 Tl and 3 Zr, and corners with 6 Tl and 1 Zr. Through its 6 Br, Zr shares edges with 6 Tl, and corners with 8 Tl.", "The formation energy is relative to hcp Tl, ω-Zr (lower in r²SCAN+rVV10 than its usual form) and solid Br₂.", "The magnetic order is undecided, since the lowest states are too close to rank with confidence. The spins lie 7.3 Å or more apart and hardly couple, so they would be paramagnetic at all but the lowest temperatures.", "The gap depends on the order: in r²SCAN+rVV10 and on the same k-points, another state, with opposed spins and no net moment, has a gap that is 0.12 eV wider.", "The band gap is indirect, from a point near k = (0, 0.27, 0) to the zone-boundary point k = (0.5, 0, 0). Both edges of the gap belong to the majority spin. The least direct gap within one spin lies at a point near k = (0, 0.4, 0.08). Here k is in the reciprocal axes of the conventional cell.", "Spin–orbit coupling changes the gap by at most a third, and on average narrows the direct gaps by under a third of the least one, so the bands are taken not to be inverted by it."], "on_the_method": {"known_error": "On compounds with a large volume per atom in our tests, it missed measured formation enthalpies by 0.06 eV per atom and volumes by 1.7% on average. Its competing phases and elements may have used any of our builds. Put on one zero, their energies agreed within 0.13 meV per atom in nine of ten, but about one magnetic run in fifty ended in another state."}}, "run_times": {"relaxation_and_ground_state": ["The learned potential PET-MAD, first guess at the structure, which DFT may not use (20 atoms): 11 s on 4 vCPUs (AMD EPYC).", "Our DFT code, r²SCAN+rVV10 single point, 18 runs (spin-polarised): from 10 s (20 atoms, 18 k-points) to 57 s (20 atoms, 96 k-points) on 16 vCPUs, summing to 10 min.", "Our DFT code, r²SCAN+rVV10 single point (20 atoms, 24 k-points, light settings): 15 s on 4 vCPUs (Intel Xeon).", "Our DFT code, r²SCAN+rVV10 relaxation, 6 runs (spin-polarised): from 21 s (20 atoms, 16 k-points, 2 steps) to 80 s (20 atoms, 36 k-points, 8 steps) on 16 vCPUs (Intel Xeon), summing to 5.0 min.", "Our DFT code, r²SCAN+rVV10 single point with band energies, 3 runs (20 atoms, spin-polarised): from 26 s (24 k-points, bands at 17 k-points) to 1.7 min (72 k-points, bands at 63 k-points) on 16 vCPUs (Intel Xeon), summing to 3.1 min.", "Our DFT code, r²SCAN+rVV10+SOC single point with band energies, 2 runs (20 atoms, 24 k-points): 78 s (bands at 17 k-points) and 1.8 min (with a search for the band edges over many further k-points) on 16 vCPUs (Intel Xeon).", "Together these used 5.8 vCPU-hours."]}}